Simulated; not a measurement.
{"material": "amorphous SiO₂/largely crystalline HfO₂ with an oxide layer of 75% Sc and 25% Y", "family": "dipole layers between amorphous silica and largely crystalline hafnia", "design": {"dopant": "Y", "codopant": "Sc", "share": 75}, "added_cations_1e14_per_cm2": {"Sc": 5.44, "Y": 1.81}, "method": "Learned potentials made this structure. NEP89 quenched the two films, and PET-MAD relaxed them, and then, with every mass set to 25 u, melted the middle of the stack at 5000 K, held it at 3200 K for 4.5 ps, cooled it to 1400 K in 9 ps and then to 100 K, and relaxed it. r²SCAN at 500 eV (PAW, Γ point, dipole correction) then relaxed it for up to 12 steps, towards 0.12 eV/Å. Atoms tagged 0 stayed where the potentials put them, and those tagged 2 moved as one body. The undoped stacks' and crystalline oxides' values were calculated beforehand in the DFT code, with the same PAW files. A threshold shift is the vacuum step of a blank, which is the same stack with a layer of HfO₂, less this stack's.", "check_against_measurements": "This method missed its check: for six elements, differences between mean shifts were 0.32 V off, where 0.25 was allowed and predicting no change gives 0.44. That supports a large change's direction, and not its size. The other quantities are unchecked. Measured with Sc alone, in other stacks: −0.05 V for a whole film of its oxide, with fixed charge taken out (Adachi et al., ECS Transactions 11(4), 157, 2007). Measured with Y alone, in other stacks: −0.14 V for 0.1 nm of its oxide, and −0.22 V for 0.7 nm (Zheng et al., IEEE Transactions on Electron Devices, 2022).", "limits": "There is no silicon channel, gate metal or fixed charge, and the layer was put at the interface by hand. The potentials have no explicit long-range electrostatics. PET-MAD's energies favour large dipoles more than r²SCAN's do, so it probably exaggerates differences between layers. The slab's free faces can set its gap. The melt's height is fixed by an assumed volume for each oxide, which the added thickness mostly repeats.", "note": "This is one small glass. Its step scatters from glass to glass by 0.6 to 1.2 V, depending on the layer, so only the mean of many is a prediction. A state's shares are as the DFT code divides it among the atoms, and another division would give other shares.", "zero_of_the_shifts": "The blank only adds HfO₂ to HfO₂, which should shift nothing, yet its vacuum step lies 0.26 ± 0.05 V from that of the stack with no layer, for an unknown cause. So the zero of these shifts is unsure by about that much, and those from the blank were mostly more negative than the measured ones. This layer's mean shift is negative from the blank and positive from the stack with no layer, so the calculation doesn't show which way it moves a threshold.", "threshold_shift_of_all_cells_V": {"mean": -0.136, "standard_error": 0.066, "cells": 128, "mean_from_the_stack_with_no_layer": 0.129}, "r2SCAN": {"vacuum_step_hafnia_less_silica_eV": -1.303, "slab_gap_eV": 4.183, "highest_filled_state_shares": {"O": 0.95, "Si": 0.0, "Hf": 0.04, "Sc": 0.0, "Y": 0.01}, "lowest_empty_state_shares": {"O": 0.39, "Si": 0.0, "Hf": 0.6, "Sc": 0.01, "Y": 0.0}, "threshold_shift_V": 0.201, "largest_force_left_eV_per_angstrom": 0.113, "dopants": {"Sc": {"effective_coordination_number": 4.69, "oxygen_bond_angstrom": 2.06, "share_of_its_oxygens_on_Si": 0.52, "share_of_its_oxygens_on_Hf": 0.43}, "Y": {"effective_coordination_number": 5.63, "oxygen_bond_angstrom": 2.259, "share_of_its_oxygens_on_Si": 0.31, "share_of_its_oxygens_on_Hf": 0.77}}, "Si_O_Si_bridges": 42, "oxygens_on_one_Si": 12, "O_O_bonds": 0}, "structure_from_the_learned_potentials": {"cell_angstrom": [10.5, 10.5, 29.0], "elements": "O Si O Si O O Si Si O Si O Si O O O O Si O O O O Si Si O O O Si O O O O O Si O O O O Si O O O O Si O O Si Si Si O O O Si O O Si O O O O O O Si Si O O O O O Si Si Si Si O O O O O Hf O Hf O Hf O O O O Hf O O O Hf O O O Hf Hf O O O O O Hf O O O Hf O O O O O Hf Hf Hf Hf Hf Hf O O Hf O O O O Hf Hf O Hf O O Hf O Hf O O O O Hf Hf Hf O O O O Sc Sc Sc O Sc Y O O O O O O O Sc O O Sc O Y O", "tags": "11000111100000111010100001100110101010001001010000001100100111111111110012121112111122121221121111122122122212211212212221221212222211112212121111111111111111111111", "positions_angstrom": [[4.601, 9.759, 15.329], [6.934, 1.866, 13.239], [5.775, 4.204, 5.648], [0.482, 7.724, 6.291], [7.397, 4.171, 7.658], [3.013, 3.52, 9.968], [7.144, 9.653, 11.602], [2.024, 8.636, 12.746], [3.383, 2.146, 12.197], [7.151, 4.893, 6.211], [1.87, 5.605, 8.527], [2.647, 4.184, 8.537], [4.549, 8.046, 6.549], [10.038, 4.964, 7.523], [6.946, 2.634, 9.755], [7.196, 5.1, 10.423], [6.422, 6.401, 9.883], [0.224, 9.252, 5.747], [7.577, 7.596, 9.817], [6.677, 8.81, 7.662], [7.153, 0.594, 12.281], [1.114, 0.074, 6.199], [10.056, 5.0, 5.891], [2.691, 8.866, 8.452], [0.391, 0.531, 7.568], [3.585, 7.925, 12.686], [4.689, 8.072, 11.506], [0.072, 7.45, 7.867], [1.223, 1.496, 5.418], [10.232, 6.116, 10.043], [1.255, 1.243, 16.18], [8.544, 4.627, 5.387], [2.875, 9.68, 9.898], [0.797, 4.043, 5.411], [5.393, 1.794, 13.707], [3.434, 2.932, 5.702], [6.834, 10.033, 10.065], [5.918, 7.465, 7.18], [4.088, 4.281, 7.801], [10.306, 6.548, 5.409], [8.971, 6.702, 15.665], [8.363, 1.619, 7.753], [0.286, 5.98, 8.547], [1.077, 2.383, 11.124], [2.669, 10.062, 6.253], [7.605, 3.603, 10.887], [9.507, 0.617, 8.375], [7.537, 9.067, 9.008], [5.611, 6.534, 8.472], [2.092, 7.518, 6.239], [8.942, 9.605, 8.48], [4.738, 3.371, 6.605], [7.064, 3.234, 12.393], [9.771, 1.032, 9.901], [7.131, 2.637, 8.142], [1.788, 3.089, 7.665], [9.185, 3.326, 10.984], [5.706, 2.26, 7.375], [6.842, 6.506, 6.243], [8.575, 6.449, 13.05], [2.899, 0.817, 9.863], [10.048, 1.944, 11.211], [7.926, 6.978, 14.422], [5.261, 6.667, 10.996], [6.481, 6.246, 14.696], [1.952, 9.347, 11.218], [4.323, 9.07, 10.32], [9.77, 1.185, 12.584], [3.959, 2.605, 13.631], [2.609, 2.174, 10.77], [1.808, 2.898, 6.027], [3.081, 8.616, 6.887], [3.868, 6.657, 18.709], [2.022, 9.04, 23.609], [0.868, 9.498, 17.285], [5.522, 9.038, 23.605], [6.721, 8.099, 18.822], [0.398, 6.295, 19.33], [2.299, 10.427, 19.887], [3.773, 2.641, 23.171], [3.358, 1.95, 15.009], [3.9, 1.356, 19.297], [4.175, 4.155, 13.919], [5.636, 5.322, 19.975], [3.775, 4.11, 21.78], [7.274, 4.109, 21.789], [9.832, 0.877, 16.686], [2.031, 6.597, 23.554], [3.586, 4.64, 17.121], [0.272, 4.113, 21.792], [7.271, 2.636, 23.176], [7.579, 5.066, 17.856], [6.666, 1.017, 17.88], [9.021, 6.596, 23.56], [3.577, 8.486, 19.467], [2.392, 2.884, 16.641], [3.274, 8.788, 17.515], [9.077, 5.62, 20.057], [9.712, 7.913, 18.809], [2.026, 3.789, 23.601], [7.276, 1.384, 21.589], [7.31, 9.975, 19.023], [3.78, 6.638, 21.595], [0.264, 1.387, 21.594], [0.133, 4.324, 18.517], [5.525, 5.228, 22.077], [0.27, 9.359, 21.795], [7.275, 6.637, 21.598], [1.667, 7.993, 19.713], [3.77, 9.358, 21.788], [9.02, 3.788, 23.609], [10.365, 2.768, 19.69], [3.83, 4.615, 19.178], [3.773, 7.89, 23.182], [2.606, 10.146, 16.028], [0.272, 7.892, 23.189], [9.022, 5.229, 22.085], [1.094, 3.972, 15.797], [5.523, 1.345, 23.541], [7.272, 7.889, 23.185], [3.771, 1.384, 21.589], [2.068, 5.226, 20.026], [7.274, 9.356, 21.791], [5.523, 6.594, 23.555], [0.364, 9.612, 19.254], [0.27, 2.641, 23.179], [5.159, 2.925, 19.145], [5.523, 10.472, 22.072], [0.274, 6.639, 21.603], [9.02, 9.04, 23.613], [2.02, 10.476, 22.078], [5.519, 3.786, 23.602], [7.286, 6.305, 19.405], [5.194, 10.203, 19.83], [3.721, 0.988, 17.328], [8.484, 2.782, 19.585], [2.02, 1.349, 23.546], [9.02, 10.476, 22.079], [7.126, 3.068, 18.068], [2.025, 5.229, 22.079], [2.102, 9.466, 14.148], [9.018, 1.346, 23.552], [8.853, 2.65, 16.842], [0.124, 1.154, 18.597], [8.886, 10.281, 13.659], [5.293, 8.117, 14.51], [2.86, 6.741, 16.964], [7.438, 8.562, 14.48], [9.683, 7.192, 11.631], [9.779, 4.743, 16.545], [9.863, 9.897, 15.252], [8.651, 9.873, 17.478], [9.021, 10.231, 20.051], [0.768, 7.659, 12.715], [7.704, 1.361, 14.576], [2.523, 2.837, 18.849], [5.926, 8.79, 12.311], [9.818, 8.272, 16.704], [0.802, 6.569, 17.249], [8.602, 9.043, 11.908], [5.102, 4.96, 15.45], [4.081, 6.814, 15.457], [5.626, 1.126, 15.926], [5.959, 3.292, 16.341]]}, "structure_after_r2SCAN": {"cell_angstrom": [10.5, 10.5, 29.0], "elements": "O Si O Si O O Si Si O Si O Si O O O O Si O O O O Si Si O O O Si O O O O O Si O O O O Si O O O O Si O O Si Si Si O O O Si O O Si O O O O O O Si Si O O O O O Si Si Si Si O O O O O Hf O Hf O Hf O O O O Hf O O O Hf O O O Hf Hf O O O O O Hf O O O Hf O O O O O Hf Hf Hf Hf Hf Hf O O Hf O O O O Hf Hf O Hf O O Hf O Hf O O O O Hf Hf Hf O O O O Sc Sc Sc O Sc Y O O O O O O O Sc O O Sc O Y O", "tags": "11000111100000111010100001100110101010001001010000001100100111111111110012121112111122121221121111122122122212211212212221221212222211112212121111111111111111111111", "positions_angstrom": [[4.636, 10.077, 15.176], [7.118, 2.0, 13.197], [5.775, 4.204, 5.648], [0.482, 7.724, 6.291], [7.397, 4.171, 7.658], [2.943, 3.545, 9.979], [7.093, 9.742, 11.57], [2.022, 8.722, 12.675], [3.6, 2.234, 12.115], [7.151, 4.893, 6.211], [1.87, 5.605, 8.527], [2.647, 4.184, 8.537], [4.549, 8.046, 6.549], [10.038, 4.964, 7.523], [7.001, 2.656, 9.757], [7.288, 5.138, 10.35], [6.444, 6.408, 9.871], [0.224, 9.252, 5.747], [7.584, 7.617, 9.816], [6.677, 8.81, 7.662], [6.987, 0.632, 12.331], [1.114, 0.074, 6.199], [10.056, 5.0, 5.891], [2.691, 8.866, 8.452], [0.391, 0.531, 7.568], [3.538, 7.947, 12.6], [4.682, 8.041, 11.468], [0.072, 7.45, 7.867], [1.223, 1.496, 5.418], [10.234, 6.145, 10.037], [1.283, 1.516, 15.912], [8.544, 4.627, 5.387], [2.92, 9.709, 9.861], [0.797, 4.043, 5.411], [5.592, 2.208, 13.694], [3.434, 2.932, 5.702], [6.81, 10.075, 10.019], [5.918, 7.465, 7.18], [4.088, 4.281, 7.801], [10.306, 6.548, 5.409], [9.023, 6.996, 15.51], [8.363, 1.619, 7.753], [0.286, 5.98, 8.547], [1.179, 2.195, 11.273], [2.669, 10.062, 6.253], [7.773, 3.665, 10.785], [9.507, 0.617, 8.375], [7.537, 9.067, 9.008], [5.611, 6.534, 8.472], [2.092, 7.518, 6.239], [8.942, 9.605, 8.48], [4.738, 3.371, 6.605], [7.37, 3.322, 12.32], [9.84, 1.02, 9.883], [7.131, 2.637, 8.142], [1.788, 3.089, 7.665], [9.364, 3.41, 10.724], [5.706, 2.26, 7.375], [6.842, 6.506, 6.243], [8.523, 6.618, 12.938], [3.024, 0.845, 9.831], [10.097, 1.997, 11.143], [7.937, 7.212, 14.31], [5.296, 6.64, 10.999], [6.5, 6.529, 14.646], [1.959, 9.426, 11.154], [4.339, 9.027, 10.266], [9.535, 1.398, 12.506], [4.126, 2.93, 13.479], [2.692, 2.164, 10.776], [1.808, 2.898, 6.027], [3.081, 8.616, 6.887], [3.899, 6.97, 18.522], [2.048, 9.41, 23.39], [0.926, 9.818, 17.12], [5.548, 9.408, 23.386], [6.752, 8.445, 18.582], [0.418, 6.649, 19.13], [2.312, 10.79, 19.691], [3.799, 3.011, 22.952], [3.477, 2.377, 14.875], [3.922, 1.68, 19.115], [4.3, 4.502, 13.62], [5.67, 5.666, 19.76], [3.801, 4.48, 21.561], [7.3, 4.479, 21.57], [9.827, 1.213, 16.421], [2.057, 6.967, 23.335], [3.572, 4.938, 16.935], [0.298, 4.483, 21.574], [7.298, 3.006, 22.957], [7.614, 5.408, 17.661], [6.693, 1.371, 17.744], [9.048, 6.966, 23.342], [3.606, 8.788, 19.295], [2.382, 3.167, 16.47], [3.312, 9.08, 17.341], [9.099, 5.991, 19.846], [9.744, 8.278, 18.621], [2.052, 4.159, 23.382], [7.302, 1.754, 21.371], [7.355, 10.309, 18.824], [3.807, 7.008, 21.376], [0.291, 1.757, 21.376], [0.177, 4.682, 18.319], [5.551, 5.597, 21.858], [0.296, 9.729, 21.576], [7.301, 7.007, 21.38], [1.7, 8.342, 19.524], [3.797, 9.728, 21.57], [9.046, 4.158, 23.39], [10.46, 3.104, 19.475], [3.849, 4.939, 18.987], [3.8, 8.259, 22.963], [2.617, 10.407, 15.879], [0.298, 8.262, 22.97], [9.048, 5.598, 21.866], [1.091, 4.235, 15.601], [5.55, 1.714, 23.322], [7.298, 8.259, 22.966], [3.797, 1.753, 21.37], [2.088, 5.571, 19.817], [7.3, 9.726, 21.572], [5.55, 6.964, 23.336], [0.398, 9.981, 19.052], [0.297, 3.01, 22.96], [5.167, 3.261, 18.966], [5.549, 10.842, 21.853], [0.3, 7.009, 21.384], [9.046, 9.41, 23.394], [2.047, 10.846, 21.859], [5.546, 4.156, 23.383], [7.312, 6.654, 19.186], [5.219, 10.538, 19.63], [3.702, 1.291, 17.155], [8.576, 3.151, 19.398], [2.047, 1.718, 23.327], [9.047, 10.846, 21.86], [7.173, 3.418, 17.911], [2.051, 5.599, 21.86], [2.154, 9.602, 14.034], [9.044, 1.715, 23.333], [8.862, 2.999, 16.65], [0.144, 1.513, 18.325], [8.873, 10.336, 13.579], [5.325, 8.403, 14.439], [2.872, 7.044, 16.787], [7.492, 8.808, 14.352], [9.667, 7.319, 11.54], [9.813, 5.054, 16.352], [9.981, 10.099, 15.085], [8.69, 10.236, 17.268], [9.057, 10.607, 19.835], [0.724, 7.796, 12.674], [7.822, 1.457, 14.563], [2.514, 3.15, 18.692], [5.91, 8.804, 12.254], [9.883, 8.574, 16.535], [0.818, 6.921, 17.058], [8.584, 9.176, 11.802], [5.093, 5.232, 15.284], [4.101, 7.1, 15.302], [5.613, 1.451, 15.827], [5.982, 3.627, 16.213]]}, "run_times": ["melt and quench of 2 cells with the learned potential PET-MAD, 64 runs (164 atoms): 3,015 to 5,520 s each on 4 vCPUs (AMD EPYC, Intel Xeon).", "r²SCAN relaxation, 128 runs (164 atoms): 101 to 997 s each on 16 vCPUs (AMD EPYC, Intel Xeon).", "HSE06 single point, 4 runs (164 atoms): 421 to 898 s each on 16 vCPUs (AMD EPYC, Intel Xeon)."]}